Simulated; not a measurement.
{"formula": "LiTlI4", "space_group": "I-4", "property": "effective masses", "method": {"name": "r²SCAN+rVV10 without spin–orbit coupling or phonons, as the bare bands' conductivity masses, averaged over each edge's carriers at 300 K", "program": "The DFT code and BoltzTraP2 26.3.1", "known_error": "Without spin–orbit coupling, masses in compounds of Tl, Pb, Bi, Po or At can be far off, and in our tests on two lead chalcogenides were about four times the measured ones or more."}, "notes": ["A carrier's mass is the harmonic mean over directions.", "The distance to the next band is the least at one k-point, among the states within 0.1 eV of the edge.", "Spin–orbit coupling on its heavy atoms can change the masses markedly.", "Coordinates of k are in the reciprocal axes of the conventional cell.", "The remaining notes are on the crystal's structure and ground state.", "The gap of a halide in r²SCAN+rVV10 is typically 25 to 35% too narrow, by our tests.", "With spin–orbit coupling a gap in r²SCAN+rVV10 is usually too narrow, so it needn't be nearer the real one than the gap without."], "structure": {"cell": {"a": 6.266, "c": 12.185}, "sites": [["Li", "2a", 0, 0, 0], ["Tl", "2c", 0, 0.5, 0.25], ["I", "8g", 0.2498, 0.2273, 0.381]], "relaxed_in": "r²SCAN+rVV10", "starting_structure": "a calculated one from the Alexandria database"}, "values": {"electron_mass_mₑ": 0.87, "electron_masses_by_direction_mₑ": {"in the ab plane": 0.74, "along c": 1.3}, "electron_density_of_states_mass_mₑ": 0.86, "effective_density_of_conduction_states_at_300_K_per_cm3": 2e+19, "conduction_bottom_at": "zone-boundary point k = (0, 0, 1)", "distance_to_the_next_conduction_band_eV": 2.81, "hole_mass_mₑ": 1.5, "hole_masses_by_direction_mₑ": {"in the ab plane": 1.6, "along c": 1.4}, "hole_density_of_states_mass_mₑ": 2.9, "effective_density_of_valence_states_at_300_K_per_cm3": 1.2e+20, "valence_top_at": "Γ", "distance_to_the_next_valence_band_eV": 0.0}, "ground_state": {"method": "r²SCAN+rVV10", "program": "dft", "energy_above_hull_meV_per_atom": 49, "magnetic_order": "none"}, "run_times": {"this_property": ["r²SCAN+rVV10 single point with band energies, 2 runs (6 atoms, 36 k-points): 12 s (bands at 39 k-points) and 17 s (bands at 44 k-points) on 4 vCPUs (Intel Xeon).", "r²SCAN+rVV10 single point with band energies, 4 runs (6 atoms, 36 k-points): from 11 s to 16 s (both of those: bands at 320 k-points) on 16 vCPUs (Intel Xeon), summing to 56 s.", "BoltzTraP2, band interpolation and Boltzmann transport (6 atoms, 5 bands, 581 irreducible k-points): 19 s on 4 vCPUs (Intel Xeon).", "Together these used 18 vCPU-minutes."]}}